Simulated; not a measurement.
{"material": "CrSi on AlP(001)", "family": "semiconductors under one contact", "design": {"semiconductor": "AlP", "face": "(001)", "contact": "CrSi"}, "method": "Our DFT code. The contact is strained by up to 7% to fit the semiconductor's face, in up to eight orientations. For each, the learned potential PET-MAD searches where the two crystals end and how their outer atoms lie. Cells are ranked by its interface energy plus its energy for straining 1 nm of the contact. The lowest four, of those within 0.4 J/m² of the lowest, are relaxed in r²SCAN with PAW at 480 eV. Each alternates semiconductor and contact, with no vacuum and two interfaces, which are searched separately. Unless the face is polar, its barrier is the mean of the two. The electrostatic potential in the semiconductor's middle places the bulk's HSE06 band edges against r²SCAN's Fermi level, and the result is the mean over the cells. A cell's k-mesh is shifted to leave out the zone's centre and its other high-symmetry points, so that r²SCAN's narrow gap holds the Fermi level back less. VASP supplied the edges' small steps from the k-mesh to the true extrema, and the valence edge's rise by spin–orbit coupling.", "check_against_measurements": {"summary": "The calculated electron barriers were compared with 84 published values, for cleanly laid metals and a few silicides on 16 semiconductors, and their difference between two semiconductors under one contact was 0.42 eV off (root mean square), or 0.38 eV without two partly finished cases. Diamond, SiC, GaN and ZnO were then set aside, as their barriers had been 0.6 to 1.2 eV off in separate checks of changing the contact, and on the other eleven it was 0.30 eV off, against 0.58 eV for predicting none, with barriers that were 0.16 eV too low on average, and nearly 0.4 eV on ZnS, ZnTe and CdTe. The difference between two contacts on one III–V crystal was worse than predicting none, and so was that between two nitrides or other such compounds on Si or Ge. On Ge, counting a later comparison, six of the seven contacts that were calculated under 0.35 eV measure 0.49 to 0.60. The ordered alloys, InAs, GaSb, AlSb, AlP, BP, BAs, BeTe, CdSe, the polar faces of CdS, compound contacts on any of these but Si and Ge, hole barriers, interface energies and the effect of changing the face are unchecked.", "properties": {"electron barrier": {"bar": "missed, with an error in a change of 0.42 eV, against a bar of 0.40 and 1.50 for predicting no change, once two partly finished cases are counted", "least_change_taken_as_resolved": "0.45 eV"}}, "failed": {"a barrier's change between two contacts on one III–V crystal": "an error in a change of 0.22 eV, against a bar of 0.40 and 0.17 for predicting no change", "a barrier's change between two nitrides or other such compounds on Si or Ge": "an error in a change of 0.36 eV, against a bar of 0.40 and 0.26 for predicting no change"}}, "no_result": "2 of its 2 cells gave no result, as their electrons didn't reach self-consistency, their distances or energies were impossible, or their runs were lost.", "run_times": ["structure search with the learned potential PET-MAD, 4 runs (183 to 193 atoms): 1,244 to 1,842 s each on 16 vCPUs (AMD EPYC)."]}